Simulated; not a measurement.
{"formula": "UCoSiC", "space_group": "P4/nmm", "property": "plasma frequency and Fermi velocity", "method": {"name": "r²SCAN", "program": "The DFT code and BoltzTraP2 26.3.1", "known_error": "In our tests on 28 metals, its plasma frequencies missed the measured ones by 13% in the median and were mostly too high, most of all in the magnets Fe and FeSn, at 1.7 and 2.6 times the measured."}, "notes": ["The sums over the Fermi surface are at 300 K, without spin–orbit coupling, averaged over magnetic domains. The plasma frequency is Drude's, unscreened. All electrons are taken to have one mean free path λ, which isn't calculated. Correlations that make electrons heavier are left out.", "In reality an actinide's 5f bands are much changed by spin–orbit coupling and by correlation, which are left out, so these figures are only a rough guide wherever those bands reach the Fermi level.", "These are the figures of the magnetic order that is given, and can change much with that order.", "The remaining notes are on the crystal's structure and ground state.", "r²SCAN puts the magnetic metals Cr, Fe and Co too low in energy beside many of their compounds, so one that has been made can seem unstable, most of all where that element is among its competing phases.", "A partly filled 5f shell has several states in r²SCAN, and a calculation can end in one that is up to 0.1 eV per atom above the lowest, with another gap and another ranking of the magnetic orders. In our tests, r²SCAN's volumes for metals with moments on uranium ran from 4% too small to 7% too large. In our tests against measurement, r²SCAN bound uranium's carbides too weakly, by 0.05 to 0.3 eV per atom, and most where they have least carbon.", "DFT can miss strong correlation in the 5f bands of uranium, so the real states at the Fermi level may be quite different.", "r²SCAN can give a metal moments that are too large, or that the real one lacks, and can choose the wrong order."], "caution": "Some of these results are doubtful; see the notes after them.", "values": {"plasma_frequency_eV": 0.52, "rms_fermi_velocity_1e5_m_per_s": 1.49, "resistivity_times_mean_free_path_1e-16_ohm_m2": 320, "lowest_plasma_frequency_eV": 0.37, "highest_plasma_frequency_eV": 0.59, "resistivity_times_mean_free_path_along_best_axis_1e-16_ohm_m2": 285, "resistivity_times_mean_free_path_along_worst_axis_1e-16_ohm_m2": 428}, "structure": {"origin_choice": 2, "cell": {"a": 3.691, "c": 8.081}, "sites": [["U", "2c", 0.25, 0.25, 0.335], ["Co", "2a", 0.75, 0.25, 0], ["Si", "2c", 0.25, 0.25, 0.8492], ["C", "2c", 0.25, 0.25, 0.618]], "relaxed_in": "r²SCAN", "starting_structure": "a calculated one from the Alexandria database"}, "ground_state": {"method": "r²SCAN", "program": "dft", "energy_above_hull_meV_per_atom": 24, "magnetic_order": "antiferromagnetic"}, "notes_on_the_results": {"notes": ["The plasma frequency is 0.59 eV in the ab plane and 0.37 along c, with a root mean square of 0.52. On their own k-mesh, these sums have 0.065 states per eV and atom at the Fermi level.", "The resistivity times λ is 285 × 10⁻¹⁶ Ω m² in the ab plane and 428 along c, with a harmonic mean of 320.", "A check of the slopes at some points suggests that the interpolation makes the plasma frequency about 5% too low.", "In this method it has few carriers, whose number rests on a slight overlap of the bands, so these figures are only rough.", "The remaining notes are on the crystal's structure and ground state.", "The ground state's moments on uranium are the spins alone, without the orbital moments that spin–orbit coupling brings. The real moments on uranium, and their order, may be quite different, and in many such metals they vanish.", "A distortion to a lower symmetry strains the crystal by up to 1.1% and shifts atoms by up to 0.03 Å, which is averaged out in the structure that is given.", "Spin–orbit coupling takes the ground state's density of states at the Fermi level from 0.12 to 0.24 per eV per atom."]}, "run_times": {"this_property": ["r²SCAN single point with band energies, 25 runs (8 atoms, 756 k-points, spin-polarised): from 49 s (bands at 320 k-points) to 2.2 min (bands at 865 k-points) on 16 vCPUs (Intel Xeon), summing to 32 min.", "BoltzTraP2, band interpolation and Boltzmann transport, 3 runs (8 atoms, 12 bands): from 7 s (185 irreducible k-points) to 13 s (1,302 irreducible k-points) on 4 vCPUs (AMD EPYC), summing to 28 s.", "BoltzTraP2, band interpolation and Boltzmann transport, 2 runs (8 atoms, 12 bands): 42 s (3,668 irreducible k-points) and 6.2 min (10,379 irreducible k-points) on 32 vCPUs (AMD EPYC).", "Together these used 12 vCPU-hours."]}}